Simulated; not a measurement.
{"formula": "PbAc2S4", "space_group": "I-42d", "property": "relaxed structure and formation energy", "method": {"name": "r²SCAN+rVV10", "program": "dft", "known_error": "On compounds with a large volume per atom in our tests, it missed measured formation enthalpies by 0.06 eV per atom and volumes by 1.7% on average."}, "notes": ["A learned potential took the relaxation's first steps, and DFT finished it. No distortion of lower symmetry was looked for, except any that an order of spins or orbitals brings, so the crystal may be unstable against one.", "The values with spin–orbit coupling rest on a further run, with no atom moved. All the others leave it out. In our tests on four compounds of Pb, formation energies lay 0.12 eV per atom below measured enthalpies on average without the coupling, and 0.03 below with it.", "The hull is built from a list of measured and predicted phases of these elements, in the same method. Most of those were relaxed by a learned potential and then loosely by DFT, which in a few left the potential's cell as it was.", "Without spin–orbit coupling, which lowers free atoms of Tl, Pb, Bi and Po, the cohesive energy is too high.", "The formation energy is relative to fcc Pb, fcc Ac and orthorhombic S₈.", "Actinium has no stable isotope, so this crystal is radioactive.", "The gap in r²SCAN+rVV10 is typically 20 to 30% too narrow, by our tests.", "With spin–orbit coupling a gap in r²SCAN+rVV10 is usually too narrow, so it needn't be nearer the real one than the gap without."], "values": {"formation_energy_eV_per_atom": -2.024, "energy_above_hull_meV_per_atom": 0, "cohesive_energy_eV_per_atom": 5.32, "band_gap_eV": 2.57, "gap_is_direct": false, "least_direct_gap_eV": 2.7, "density_g_per_cm3": 7.23, "volume_Å3_per_atom": 25.9, "magnetic_order": "none", "formation_energy_with_spin_orbit_eV_per_atom": -1.982, "band_gap_with_spin_orbit_eV": 2.24, "least_direct_gap_with_spin_orbit_eV": 2.31, "dimensions_of_bonding": 3, "is_polar": false, "nearest_neighbours_Å": {"Ac–S": 3.01, "Pb–S": 3.03}, "neighbours": {"Pb": "8 S (4 at 3.03 and 4 at 3.22 Å)", "Ac": "8 S (4 at 3.01, 2 at 3.13 and 2 at 3.27 Å)", "S": "4 Ac (2 at 3.01, 1 at 3.13 and 1 at 3.27 Å) and 2 Pb at 3.03 and 3.22 Å"}, "lowest_mixture_of_other_formulas": [{"formula": "Ac2S3", "space_group": "Pnma", "share_of_atoms": 0.714, "formation_energy_eV_per_atom": -2.557, "structure_is_by_analogy": true}, {"formula": "PbS", "space_group": "Fm-3m", "share_of_atoms": 0.286, "formation_energy_eV_per_atom": -0.671, "structure_is_from": "the Materials Project"}], "energy_above_that_mixture_meV_per_atom": -6}, "structure": {"cell": {"a": 8.988, "c": 8.978}, "sites": [["Pb", "4a", 0, 0, 0], ["Ac", "8d", 0.3642, 0.25, 0.125], ["S", "16e", 0.0745, 0.1754, 0.3037]], "relaxed_in": "r²SCAN+rVV10", "before_relaxation": {"source": "a calculated one from the Alexandria database", "space_group": "I-42d", "cell": {"a": 9.033, "c": 9.017}, "sites": [["Pb", "4a", 0, 0, 0], ["Ac", "8d", 0.3631, 0.25, 0.125], ["S", "16e", 0.0744, 0.175, 0.3049]]}}, "notes_on_the_results": {"notes": ["Through its 8 S, Pb shares faces with 8 Ac, edges with 4 Pb, and corners with 8 Ac. Through its 8 S, Ac shares faces with 4 Pb and 4 Ac, edges with 4 Ac, and corners with 4 Pb and 4 Ac.", "Learned potentials relaxed some other structures of this formula and put them higher, and DFT didn't calculate them. The nearest is in space group Pnma, and is estimated to lie about 95 meV per atom higher.", "The relaxed crystal is itself among the listed phases, one built by analogy.", "No moments survive from a start with parallel spins.", "The band gap is indirect, from a point near k = (0.44, 0.44, 0.06) to a point near k = (0, 0, 0.34). The least direct gap lies at a point near k = (0, 0, 0.34). Here k is in the reciprocal axes of the conventional cell."]}, "run_times": {"relaxation_and_ground_state": ["The learned potential PET-MAD, first guess at the structure, which DFT may not use (14 atoms): 12 s on 4 vCPUs (AMD EPYC).", "r²SCAN+rVV10 single point, 2 runs (14 atoms, 3×3×3 k-mesh): 39 s and 90 s (spin-polarised) on 4 vCPUs (Intel Xeon).", "r²SCAN+rVV10 relaxation (14 atoms, 3×3×3 k-mesh, 9 steps): 3.7 min on 4 vCPUs (Intel Xeon).", "r²SCAN+rVV10 relaxation (14 atoms, 5×5×5 k-mesh, 2 steps): 21 s on 16 vCPUs (AMD EPYC).", "r²SCAN+rVV10 single point with band energies (14 atoms, 3×3×3 k-mesh, bands at 39 k-points): 12 s on 16 vCPUs (AMD EPYC).", "r²SCAN+rVV10 single point with band energies (14 atoms, 3×3×3 k-mesh, bands at 21 k-points): 44 s on 4 vCPUs (Intel Xeon).", "r²SCAN+rVV10+SOC single point with band energies, 2 runs (14 atoms, 3×3×3 k-mesh): 36 s (bands at 11 k-points) and 3.6 min (with a search for the band edges over many further k-points) on 16 vCPUs (AMD EPYC).", "Together these used 1.7 vCPU-hours."]}}